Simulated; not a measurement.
{"material": "amorphous Ta₈₇Ba₁₃ oxide", "family": "optical oxide films and glasses", "design": {"base": "Ta", "second": "Ba", "second_percent": 13, "third": null, "third_percent": 0, "fourth": null, "fourth_percent": 0}, "nominal_atomic_percent": {"Ba": 3.93, "O": 69.74, "Ta": 26.32}, "method": "One cell of this glass, which learned potentials quenched from the melt and DFT then relaxed. One cell's values scatter about the glass's. Springs kept the hot anions from pairing. So fast a quench leaves more disorder than a real glass has, and the composition may really crystallise or unmix. VASP then calculated the cells in r²SCAN+rVV10 at one k-point, without spin. A cell counts as relaxed if no force is over 0.15 eV/Å. A learned potential proposes how the ions follow a strain or a field, and directions in which it slides are pinned. That can leave one cell's modulus a fifth too high. The moduli are Voigt's averages, an upper bound. Neighbours are counted within 1.32 times the cation's usual distance to its three nearest anions, and their means are over the cations. The mean bond length averages each kind of bond's median. The formation energy is from the elements' crystals and molecules, whose runs had their own cutoff and k-meshes, with no correction. The electrons' responses are plain r²SCAN's. The spectrum is of independent electrons on a finer mesh, with the empty bands raised by HSE06's shift. Tauc's line is fitted where α is 30,000 to 200,000 per cm, and no gap is given where it ends well below the cells' lowest transitions. The index is at 633 nm, from ε∞ in a finite field, with that spectrum's dispersion.", "check_against_measurements": {"summary": "Against measurements on dense films and bulk glasses of oxides and oxynitrides, this method's mean error, and its root-mean-square error in a change, were: density 1% low and 5% (45 cases); Young's modulus 18% low and 21% (29 cases); index 1% high and 3% (34 cases); dielectric constant κ 3% low and 37% (76 cases); Tauc gap 13% low and 23% (31 cases, and 1 with no value). Over amorphous materials of all sorts, they were 1% high and 2% for 50 bond lengths, and 1% high and 13% for 53 coordination numbers. No formation energy or thermal conductivity was compared.", "properties": {"density": {"bar": "met", "least_change_taken_as_resolved": "12%"}, "Young's modulus": {"bar": "missed, with an error in a change of 21% (23% among films), against a bar of 11% and 64% for predicting no change", "least_change_taken_as_resolved": "26%"}, "refractive index": {"bar": "missed, with an error in a change of 4.1% among films, against a bar of 3.5% and 19% for predicting no change", "least_change_taken_as_resolved": "7%"}, "dielectric constant κ": {"bar": "missed, with an error in a change of 37% (45% among films), against a bar of 15% and 90% for predicting no change", "least_change_taken_as_resolved": "57%"}, "Tauc gap": {"bar": "missed, with an error in a change of 23%, against a bar of 9% and 39% for predicting no change", "least_change_taken_as_resolved": "26%"}, "mean bond length": {"bar": "missed, with an error in a change of 2.7% among films, against a bar of 2% and 22% for predicting no change", "least_change_taken_as_resolved": "4%"}, "mean coordination number": {"bar": "missed, with an error in a change of 13% (15% among films), against a bar of 10% and 69% for predicting no change", "least_change_taken_as_resolved": "17%"}}}, "atoms_in_the_cell": {"Ba": 4, "O": 69, "Ta": 26}, "density_g_per_cm3": 7.148, "youngs_modulus_gpa": 80.494, "mean_coordination": 5.8, "mean_bond_length_angstrom": 2.109, "formation_energy_ev_per_atom": -3.071, "bulk_modulus_gpa": 62.608, "shear_modulus_gpa": 31.303, "failures": [], "structure_from_the_learned_potential": {"cubic_cell_side_angstrom": 11.412, "positions_angstrom": {"Ba": [[10.252, 9.637, 4.573], [6.528, 6.339, 5.938], [8.098, 2.879, 8.056], [0.275, 2.993, 10.577]], "O": [[5.016, 2.661, 8.15], [3.965, 1.218, 1.496], [6.563, 3.607, 10.523], [4.634, 10.501, 7.133], [6.679, 10.721, 11.09], [9.95, 7.796, 8.788], [1.846, 9.858, 0.598], [7.78, 10.747, 8.049], [5.385, 10.374, 4.747], [3.949, 7.972, 8.048], [3.138, 8.778, 2.975], [7.693, 8.637, 9.646], [11.008, 0.634, 5.75], [7.827, 10.574, 5.181], [10.477, 2.806, 3.764], [0.747, 8.052, 4.357], [1.401, 8.511, 8.5], [4.569, 5.105, 9.414], [3.241, 10.792, 9.244], [6.882, 8.677, 6.991], [4.88, 1.159, 10.415], [9.123, 3.625, 10.555], [8.607, 4.528, 2.147], [1.635, 2.305, 2.923], [9.073, 4.733, 6.37], [4.209, 6.743, 1.446], [9.286, 2.107, 1.23], [11.347, 4.842, 1.644], [7.295, 5.571, 8.567], [7.359, 5.594, 0.444], [2.075, 0.246, 4.555], [0.058, 0.61, 0.466], [2.75, 7.464, 10.817], [7.566, 8.297, 3.474], [6.797, 1.956, 1.046], [4.205, 6.749, 4.349], [9.751, 7.083, 1.533], [1.444, 7.24, 1.628], [4.833, 3.875, 2.209], [6.458, 5.886, 3.142], [6.433, 3.794, 5.943], [4.595, 9.261, 0.324], [3.464, 1.226, 6.831], [9.212, 6.101, 3.905], [11.068, 0.302, 3.118], [0.001, 5.748, 10.435], [2.159, 6.355, 5.767], [3.671, 4.031, 5.919], [5.839, 10.761, 2.17], [0.021, 8.203, 10.901], [9.923, 10.11, 0.736], [11.394, 10.702, 9.452], [1.963, 5.914, 8.732], [9.104, 7.632, 6.301], [10.007, 10.001, 7.23], [7.245, 8.07, 1.061], [0.058, 5.199, 4.586], [10.487, 1.626, 8.334], [8.448, 11.004, 2.706], [11.268, 6.169, 7.319], [6.346, 1.12, 6.514], [1.164, 2.989, 5.545], [1.511, 10.911, 7.267], [5.507, 7.267, 10.275], [2.503, 3.551, 0.497], [2.929, 9.356, 5.786], [2.302, 2.14, 9.315], [4.517, 1.585, 4.589], [2.767, 4.69, 3.345]], "Ta": [[6.338, 5.443, 10.065], [11.127, 0.076, 7.621], [0.255, 7.047, 8.966], [6.956, 10.089, 3.502], [3.067, 8.475, 1.082], [7.965, 6.633, 2.2], [11.394, 6.67, 0.71], [5.064, 2.669, 6.237], [2.84, 9.63, 7.862], [8.555, 8.866, 7.941], [0.61, 1.563, 4.381], [5.613, 0.624, 0.674], [0.159, 10.206, 11.188], [2.527, 7.953, 4.617], [2.099, 4.621, 5.111], [6.533, 10.653, 6.636], [3.182, 2.867, 1.965], [3.776, 1.307, 8.879], [10.09, 6.072, 5.845], [6.424, 8.848, 11.032], [9.906, 0.424, 1.681], [3.753, 0.047, 5.351], [4.585, 5.668, 2.834], [3.516, 6.674, 9.335], [10.301, 4.515, 3.139], [7.955, 3.516, 0.5]]}}, "structure_relaxed_by_dft": {"cubic_cell_side_angstrom": 11.388, "positions_angstrom": {"Ba": [[10.179, 9.583, 4.505], [6.398, 6.384, 5.987], [8.05, 2.84, 8.093], [0.366, 3.006, 10.39]], "O": [[4.964, 2.561, 8.182], [3.89, 1.262, 1.297], [6.599, 3.609, 10.446], [4.583, 10.666, 7.265], [6.926, 10.682, 11.297], [9.925, 7.787, 8.768], [1.837, 9.903, 0.625], [7.803, 10.774, 8.041], [5.348, 10.355, 4.851], [3.945, 7.855, 7.921], [3.218, 8.837, 2.944], [7.689, 8.649, 9.628], [11.037, 0.602, 5.694], [7.791, 10.595, 5.181], [10.451, 2.814, 3.775], [0.79, 8.151, 4.245], [1.348, 8.408, 8.364], [4.606, 5.085, 9.351], [3.187, 10.512, 9.322], [6.833, 8.72, 7.0], [5.06, 0.831, 10.239], [9.164, 3.555, 10.613], [8.59, 4.533, 2.156], [1.622, 2.295, 2.833], [9.006, 4.626, 6.347], [4.247, 6.808, 1.418], [9.122, 2.055, 1.337], [11.38, 4.853, 1.69], [7.352, 5.652, 8.581], [7.333, 5.569, 0.473], [2.073, 0.249, 4.464], [11.306, 0.634, 0.346], [2.813, 7.575, 10.746], [7.498, 8.249, 3.509], [6.665, 1.976, 1.013], [4.181, 6.756, 4.311], [9.754, 7.069, 1.588], [1.517, 7.267, 1.601], [4.798, 3.894, 2.122], [6.433, 5.835, 3.165], [6.369, 3.864, 6.058], [4.645, 9.409, 0.31], [3.355, 1.319, 6.772], [9.17, 6.086, 3.936], [10.997, 0.316, 3.062], [11.34, 5.707, 10.471], [2.114, 6.436, 5.729], [3.639, 4.114, 5.965], [5.729, 10.824, 2.294], [0.085, 8.157, 10.85], [9.962, 9.975, 0.776], [11.305, 10.59, 9.373], [1.954, 5.86, 8.798], [9.036, 7.573, 6.33], [9.986, 9.961, 7.131], [7.228, 8.013, 1.087], [0.041, 5.231, 4.609], [10.525, 1.616, 8.27], [8.392, 10.88, 2.681], [11.188, 6.032, 7.374], [6.334, 1.179, 6.49], [1.192, 3.002, 5.457], [1.566, 10.906, 7.262], [5.494, 7.278, 10.27], [2.464, 3.667, 0.418], [2.998, 9.384, 5.771], [2.378, 1.79, 9.415], [4.511, 1.642, 4.584], [2.763, 4.698, 3.329]], "Ta": [[6.356, 5.468, 10.054], [11.135, 0.047, 7.57], [0.224, 6.983, 8.988], [6.893, 10.06, 3.544], [3.105, 8.545, 1.048], [7.945, 6.604, 2.24], [0.01, 6.66, 0.754], [4.996, 2.711, 6.281], [2.81, 9.509, 7.832], [8.55, 8.86, 7.909], [0.595, 1.571, 4.309], [5.587, 0.547, 0.667], [0.161, 10.179, 11.137], [2.555, 8.008, 4.568], [2.085, 4.675, 5.095], [6.513, 10.701, 6.661], [3.144, 2.9, 1.855], [3.835, 1.028, 8.795], [10.015, 5.995, 5.886], [6.466, 8.867, 11.04], [9.818, 0.368, 1.639], [3.708, 0.111, 5.342], [4.572, 5.679, 2.788], [3.543, 6.646, 9.31], [10.28, 4.525, 3.146], [7.921, 3.488, 0.519]]}}, "run_times": ["melt and quench on the learned potential PET-MAD-S 1.6 (with VASP's single points, to correct its pressure), 6 runs (99 atoms): 5,496 to 9,424 s each on 4 vCPUs (AMD EPYC, Intel Xeon).", "r²SCAN+rVV10 relaxation in VASP, 6 runs (99 atoms): 428 to 3,163 s each on 16 vCPUs (AMD EPYC, Intel Xeon).", "r²SCAN response to a field in VASP, 4 runs (99 atoms): 1,337 to 3,276 s each on 16 vCPUs (AMD EPYC, Intel Xeon).", "r²SCAN+rVV10 force constants in VASP, 4 runs (99 atoms): 752 to 1,174 s each on 16 vCPUs (AMD EPYC, Intel Xeon).", "r²SCAN+rVV10 elastic constants in VASP, 6 runs (99 atoms): 897 to 1,565 s each on 16 vCPUs (AMD EPYC, Intel Xeon).", "HSE06 levels in VASP, 4 runs (99 atoms): 279 to 482 s each on 16 vCPUs (AMD EPYC, Intel Xeon).", "r²SCAN optical spectrum in VASP, 4 runs (99 atoms): 706 to 1,098 s each on 16 vCPUs (AMD EPYC)."]}